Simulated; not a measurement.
{"formula": "SrSnS3", "space_group": "Cmcm", "property": "relaxed structure and formation energy", "method": {"name": "r²SCAN", "program": "dft", "known_error": "On compounds other than oxides and halides in our tests, it missed measured formation enthalpies by 0.06 eV per atom and volumes by 1.6% on average. Its competing phases and elements may have used any of our builds. Put on one zero, their energies agreed within 0.13 meV per atom in nine of ten, but about one magnetic run in fifty ended in another state."}, "notes": ["A learned potential took the relaxation's first steps, and DFT finished it. No distortion of lower symmetry was looked for, except any that an order of spins or orbitals brings, so the crystal may be unstable against one.", "The values with spin–orbit coupling rest on a further run, with no atom moved. All the others leave it out.", "The hull is built from a list of measured and predicted phases of these elements, in the same method. Most of those were relaxed by a learned potential and then loosely by DFT, which in a few left the potential's cell as it was.", "A label such as S1 counts that element's sites, in the structure's order."], "caution": "Some of these results are doubtful; see the notes after them.", "values": {"formation_energy_eV_per_atom": -1.242, "energy_above_hull_meV_per_atom": 58, "cohesive_energy_eV_per_atom": 4.03, "band_gap_eV": 0.6, "gap_is_direct": true, "least_direct_gap_eV": 0.6, "density_g_per_cm3": 4.35, "volume_Å3_per_atom": 23.11, "magnetic_order": "none", "formation_energy_with_spin_orbit_eV_per_atom": -1.238, "band_gap_with_spin_orbit_eV": 0.6, "least_direct_gap_with_spin_orbit_eV": 0.6, "dimensions_of_bonding": 3, "is_polar": false, "nearest_neighbours_Å": {"Sn–S": 2.55, "Sr–S": 2.95}, "neighbours": {"Sr": "8 S (2 at 2.95, 4 at 3.11 and 2 at 3.14 Å)", "Sn": "6 S (2 at 2.55 and 4 at 2.61 Å) [SnS₆ octahedron, angles 85 to 95°]", "S1": "2 Sn at 2.55 Å (138° apart) and 2 Sr at 2.95 Å", "S2": "2 Sn at 2.61 Å (94° apart) and 3 Sr (2 at 3.11 and 1 at 3.14 Å)"}, "shortest_distances_of_other_pairs_Å": {"Sr–Sr": 3.82, "Sn–Sn": 3.82, "Sr–Sn": 3.99}, "lowest_mixture_of_other_formulas": [{"formula": "Sr2SnS4", "space_group": "Pnma", "share_of_atoms": 0.7, "formation_energy_eV_per_atom": -1.646, "structure_is_by_analogy": true}, {"formula": "SnS2", "space_group": "P-3m1", "share_of_atoms": 0.3, "formation_energy_eV_per_atom": -0.492, "structure_is_from": "the Materials Project"}], "energy_above_that_mixture_meV_per_atom": 58}, "structure": {"cell": {"a": 3.822, "b": 12.691, "c": 9.529}, "sites": [["Sr", "4c", 0, 0.2521, 0.25], ["Sn", "4a", 0, 0, 0], ["S", "4c", 0, 0.9288, 0.25], ["S", "8f", 0, 0.364, 0.5445]], "relaxed_in": "r²SCAN", "before_relaxation": {"source": "a calculated one from the Alexandria database", "space_group": "Cmcm", "cell": {"a": 3.851, "b": 12.753, "c": 9.599}, "sites": [["Sr", "4c", 0, 0.2522, 0.25], ["Sn", "4a", 0, 0, 0], ["S", "4c", 0, 0.928, 0.25], ["S", "8f", 0, 0.3628, 0.5431]]}}, "notes_on_the_results": {"notes": ["With a gap as narrow as this crystal's, r²SCAN can put the wrong valley lowest, as it does in Ge.", "Through its 8 S, Sr shares faces with 2 Sr, edges with 4 Sr and 6 Sn, and corners with 4 Sn. Through its 6 S, Sn shares edges with 6 Sr and 2 Sn, and corners with 4 Sr and 2 Sn (Sn–S–Sn 138°).", "The formation energy is relative to fcc Sr (ferromagnetic in r²SCAN, unlike the real metal; the moments lower that metal by about 8 meV per Sr atom), grey Sn and orthorhombic S₈.", "Another structure of this formula, one from the Materials Project in space group Pnma, lies 54 meV per atom below the crystal. That structure has a formation energy of −1.296 eV per atom and 23.0 Å³ per atom, and is listed with 20 atoms in its primitive cell. On its own mesh of k-points, that structure's gap is 1.1 eV in r²SCAN. The Materials Project or the COD lists a sample in that space group.", "The Sr₂SnS₄ in the mixture lies 16 meV per atom below a measured form, which is in space group Ama2 (COD 1536641).", "No moments survive from a start with parallel spins.", "The band gap is direct, at Γ.", "At its size, the gap in r²SCAN is typically 20 to 40% too narrow, by our tests, and can be under half the real one."]}, "run_times": {"relaxation_and_ground_state": ["The learned potential PET-MAD, first guess at the structure, which DFT may not use (10 atoms): 12 s on 4 vCPUs (Intel Xeon).", "r²SCAN single point, 3 runs (10 atoms): from 10 s (48 k-points, spin-polarised) to 11 s (160 k-points) on 4 vCPUs (AMD EPYC), summing to 31 s.", "r²SCAN relaxation (10 atoms, 96 k-points, 5 steps): 21 s on 4 vCPUs (AMD EPYC).", "r²SCAN single point with band energies (10 atoms, 120 k-points, bands at 131 k-points): 9 s on 16 vCPUs (AMD EPYC).", "r²SCAN single point with band energies (10 atoms, 120 k-points, bands at 4 k-points): 13 s on 4 vCPUs (AMD EPYC).", "r²SCAN+SOC single point with band energies (10 atoms, 81 k-points, bands at 11 k-points): 8 s on 16 vCPUs (AMD EPYC).", "Together these used 9.7 vCPU-minutes."]}}